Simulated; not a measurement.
{"formula": "LaNiRhSi2", "space_group": "P4/nmm", "property": "electric field gradients and quadrupole couplings", "method": {"name": "r²SCAN", "program": "our DFT code", "known_error": "In our tests on 74 crystals, 83 quadrupole couplings of various elements lay typically 10% from the measured ones, and within 25% four times in five, though small ones can be far off."}, "notes": ["The gradients are for atoms at rest. Vzz is the tensor's principal value of largest size. A coupling is the size of eQVzz/h, for the isotope's tabulated quadrupole moment Q (Stone, IAEA, INDC(NDS)-0833, 2021). A site's number counts its element's sites in the structure's order.", "The gradient at Ni is less sure than the known error says. In our repeats of gradients over 0.3 × 10²¹ V/m² that passed our other checks, our DFT code's and VASP's sizes differed by over a quarter at 17 of 48 sites of Ni and 12 of 44 of Ir, against 4% of all others."], "caution": "Some of these results are doubtful; see the notes after them.", "structure": {"origin_choice": 2, "cell": {"a": 4.111, "c": 9.875}, "sites": [["La", "2c", 0.25, 0.25, 0.2624], ["Ni", "2c", 0.25, 0.25, 0.6193], ["Rh", "2a", 0.75, 0.25, 0], ["Si", "2b", 0.75, 0.25, 0.5], ["Si", "2c", 0.25, 0.25, 0.8708]], "relaxed_in": "r²SCAN", "starting_structure": "a guess, made by putting other elements into another crystal's structure, and relaxing or resizing it with learned potentials"}, "values": {"sites": {"La": {"Vzz_1e21_V_per_m2": 1.13, "asymmetry": 0.0, "Vzz_axis": "along c", "isotope": "139La", "quadrupole_coupling_size_MHz": 5.61, "highest_NQR_line_MHz": 1.2}, "Ni": {"Vzz_1e21_V_per_m2": -1.11, "asymmetry": 0.0, "isotope": "61Ni", "quadrupole_coupling_size_MHz": 4.35, "highest_NQR_line_MHz": 2.17}, "Rh": {"Vzz_1e21_V_per_m2": 1.36, "asymmetry": 0.0}, "Si1": {"Vzz_1e21_V_per_m2": -4.26, "asymmetry": 0.0}, "Si2": {"Vzz_1e21_V_per_m2": -0.73, "asymmetry": 0.0}}}, "ground_state": {"method": "r²SCAN", "program": "our DFT code", "energy_above_hull_meV_per_atom": 0, "magnetic_order": "none"}, "notes_on_the_results": {"notes": ["At Ni, Rh, Si1 and Si2, a coarser mesh of k-points may change the gradient by up to a quarter, or by 0.04 × 10²¹ V/m² where it is small."]}, "run_times": {"this_property": ["Our DFT code, r²SCAN single point with electric field gradients (10 atoms, 2,352 k-points): 18 s on 16 vCPUs (AMD EPYC).", "Our DFT code, r²SCAN single point with electric field gradients (10 atoms, 1,152 k-points): 34 s on 4 vCPUs (AMD EPYC).", "Together these used 7.1 vCPU-minutes."]}}